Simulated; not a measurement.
{"formula": "Co2CrO5", "space_group": "C2/c", "property": "altermagnetism and spin splitting", "method": {"name": "r²SCAN+U (U = 2.3 eV on Co and 1 eV on Cr)", "program": "dft", "known_error": "Its classing of a given order agreed with a second analysis for all 137 antiferromagnets in our tests, so it is as sure as the calculated order and structure."}, "notes": ["These values belong to the calculated collinear order, which may well not be the real one, and another order would have others.", "In the calculated order, spins are parallel out to 3.44 Å, and opposed in all of the Cr–Cr pairs at 4.89 Å and in half at 5.25 Å. The real crystal's pattern can be another.", "The remaining notes are on the crystal's structure and ground state.", "r²SCAN+U can choose the wrong magnetic order, or give one to a crystal that really has none."], "values": {"is_altermagnet": false, "largest_spin_moment_within_a_sphere_μB": 1.87, "best_other_order_less_best_altermagnet_meV_per_magnetic_atom": -4.7}, "structure": {"cell": {"a": 9.284, "b": 4.89, "c": 6.881, "beta": 111.79}, "sites": [["Co", "8f", 0.12, 0.4926, 0.2079], ["Cr", "4a", 0, 0, 0], ["O", "4e", 0, 0.7996, 0.25], ["O", "8f", 0.0852, 0.3453, 0.4439], ["O", "8f", 0.1882, 0.1522, 0.153]], "relaxed_in": "r²SCAN+U (U = 2.3 eV on Co and 1 eV on Cr)", "starting_structure": "a calculated one from the Open Quantum Materials Database"}, "ground_state": {"method": "r²SCAN+U", "program": "dft", "energy_above_hull_meV_per_atom": 96, "magnetic_order": "antiferromagnetic"}, "notes_on_the_results": {"notes": ["It isn't an altermagnet, since a translation takes one spin's atoms to the other's, which makes the two spins' bands the same at every k-point. Of the orders that were searched, the best altermagnet lies 4.7 meV per Cr higher. That compares the best order of each sort on the structure and k-points of the search's rougher runs, and so leaves out what each gains by relaxing.", "The remaining notes are on the crystal's structure and ground state.", "In our tests on oxides of tetravalent or pentavalent Cr, so narrow a gap in r²SCAN with a U was typically a quarter of HSE06's. So it may be several times too narrow, though the only one that we could set against measurement was too wide."]}}